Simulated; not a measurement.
{"formula": "Y3Rh7Zn2", "space_group": "R-3m", "property": "relaxed structure and formation energy", "method": {"name": "r²SCAN", "program": "dft", "known_error": "On alloys and other crystals with few anions or none in our tests, it missed measured formation enthalpies by 0.05 eV per atom and volumes by 1.5% on average. Its competing phases and elements may have used any of our builds. Put on one zero, their energies agreed within 0.13 meV per atom in nine of ten, but about one magnetic run in fifty ended in another state."}, "notes": ["A learned potential took the relaxation's first steps, and DFT finished it. No distortion of lower symmetry was looked for, except any that an order of spins or orbitals brings, so the crystal may be unstable against one.", "The hull is built from a list of measured and predicted phases of these elements, in the same method. Most of those were relaxed by a learned potential and then loosely by DFT, which in a few left the potential's cell as it was.", "In our tests the cohesive energies of 22 transition metals missed by 0.4 eV per atom on average, and a compound carries its elements' errors in proportion.", "The states at the Fermi level are averaged over about 0.1 eV.", "A label such as Y1 counts that element's sites, in the structure's order.", "The formation energy is relative to hcp Y (ferromagnetic in r²SCAN, unlike the real metal; the moments lower that metal by about 40 meV per Y atom), fcc Rh and hcp Zn.", "Our list of phases has no other structure of this formula, so none was compared."], "structure": {"cell": {"a": 5.347, "c": 24.724}, "sites": [["Y", "3a", 0, 0, 0], ["Y", "6c", 0, 0, 0.1404], ["Rh", "3b", 0, 0, 0.5], ["Rh", "18h", 0.1648, 0.8352, 0.2509], ["Zn", "6c", 0, 0, 0.3345]], "relaxed_in": "r²SCAN", "before_relaxation": {"source": "a calculated one from the Alexandria database", "space_group": "R-3m", "cell": {"a": 5.395, "c": 24.969}, "sites": [["Y", "3a", 0, 0, 0], ["Y", "6c", 0, 0, 0.1406], ["Rh", "3b", 0, 0, 0.5], ["Rh", "18h", 0.1645, 0.8355, 0.2506], ["Zn", "6c", 0, 0, 0.3345]]}}, "values": {"formation_energy_eV_per_atom": -0.683, "energy_above_hull_meV_per_atom": 10, "cohesive_energy_eV_per_atom": 5.13, "band_gap_eV": 0.0, "states_at_fermi_level_per_eV_per_atom": 0.62, "unenhanced_sommerfeld_coefficient_mJ_per_K2_per_mol_of_atoms": 1.46, "density_g_per_cm3": 9.1, "volume_Å3_per_atom": 17.01, "magnetic_order": "none", "dimensions_of_bonding": 3, "is_polar": false, "nearest_neighbours_Å": {"Rh–Zn": 2.55, "Rh–Rh": 2.6, "Y–Rh": 3.03, "Y–Zn": 3.09}, "neighbours": {"Y1": "6 Zn at 3.09 Å, 12 Rh at 3.36 Å and 2 Y at 3.47 Å", "Y2": "12 Rh (6 at 3.03, 3 at 3.13 and 3 at 3.15 Å) and 4 Y (3 at 3.35 and 1 at 3.47 Å)", "Rh1": "6 Rh at 2.60 Å and 6 Y at 3.15 Å [icosahedron]", "Rh2": "2 Zn at 2.55 and 2.57 Å, 5 Rh (1 at 2.60, 2 at 2.64 and 2 at 2.70 Å) and 5 Y (2 at 3.03, 1 at 3.13 and 2 at 3.36 Å) [icosahedron]", "Zn": "6 Rh (3 at 2.55 and 3 at 2.57 Å), 3 Y at 3.09 Å and 3 Zn at 3.09 Å"}, "lowest_mixture_of_other_formulas": [{"formula": "YRh2", "space_group": "Fd-3m", "share_of_atoms": 0.607, "formation_energy_eV_per_atom": -0.774, "structure_is_from": "the Materials Project"}, {"formula": "Rh3Zn4", "space_group": "R-3", "share_of_atoms": 0.25, "formation_energy_eV_per_atom": -0.451, "structure_is_from": "Alexandria"}, {"formula": "Y2Rh3Zn", "space_group": "R-3m", "share_of_atoms": 0.143, "formation_energy_eV_per_atom": -0.77, "structure_is_by_analogy": true}], "energy_above_that_mixture_meV_per_atom": 10}, "notes_on_the_results": {"notes": ["The relaxed crystal is itself among the listed phases, one from Alexandria.", "No lower state came from starting with parallel spins."]}, "run_times": {"relaxation_and_ground_state": ["The learned potential PET-MAD, first guess at the structure, which DFT may not use (12 atoms): 12 s on 4 vCPUs (AMD EPYC).", "r²SCAN single point, 5 runs (12 atoms): from 11 s (196 k-points, light settings) to 24 s (500 k-points) on 4 vCPUs (AMD EPYC), summing to 88 s.", "r²SCAN relaxation (12 atoms, 196 k-points, 5 steps): 8 s on 16 vCPUs (AMD EPYC).", "r²SCAN single point with band energies (12 atoms, 256 k-points, bands at 150 k-points): 14 s on 16 vCPUs (AMD EPYC).", "Together these used 13 vCPU-minutes."]}}